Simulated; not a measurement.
{"formula": "Ag9ZnIn2", "space_group": "P4/mmm", "property": "electron–phonon coupling and superconductivity", "method": {"name": "Harmonic phonons and their coupling to the electrons by linear response in r²SCAN, without spin–orbit coupling, and then the isotropic Eliashberg equations, with an assumed μ* of 0.13, the conventional value (arXiv:cond-mat/9604124), which we take at the phonons' root mean square energy", "program": "dft", "known_error": "In our tests on 39 superconductors it gave 0.3 to 5.5 times the measured transition temperature, and typically 1.3 times, on 20 its λ was typically 1.5 times the value inferred from experiment, and a few metals that hardly superconduct, or don't, got transitions of up to 12 K."}, "notes": ["The mesh of phonons stands for a supercell 12 Å wide. The electrons' smearing of 0.4 eV, with which the phonons were calculated, can hide a weak charge-density wave. For the sums over the Fermi surface, the phonons and their coupling were interpolated onto a much denser mesh.", "A transition temperature of zero means that none was found down to 0.1 K."], "caution": "Some of these results are doubtful; see the notes after them.", "structure": {"cell": {"a": 4.171, "c": 12.234}, "sites": [["Ag", "1a", 0, 0, 0], ["Ag", "2e", 0, 0.5, 0.5], ["Ag", "2g", 0, 0, 0.3277], ["Ag", "4i", 0, 0.5, 0.1569], ["Zn", "1c", 0.5, 0.5, 0], ["In", "2h", 0.5, 0.5, 0.3289]], "relaxed_in": "r²SCAN", "starting_structure": "a calculated one from the Alexandria database"}, "values": {"electron_phonon_coupling_lambda": 0.34, "lambda_by_the_element_that_moves": {"Ag": 0.26, "Zn": 0.03, "In": 0.06}, "three_lowest_branches_share_of_lambda_percent": 23, "most_strongly_coupled_share_of_the_zone_that_gives_half_of_lambda_percent": 47, "superconducting_temperature_K": 0.0, "superconducting_temperature_at_other_mu_star_K": {"0.10": 0.13, "0.16": 0}, "superconducting_temperature_anisotropic_K": 0.0, "sommerfeld_coefficient_with_phonon_enhancement_mJ_per_K2_per_mol_of_formula_units": 10, "states_of_both_spins_at_fermi_level_per_eV_per_atom": 0.27, "plasma_energy_eV": 7.6, "root_mean_square_fermi_speed_1e6_m_per_s": 1.2, "coupling_weighted_logarithmic_mean_phonon_energy_meV": 8.7, "coupling_weighted_root_mean_square_phonon_energy_meV": 11, "lambda_times_mean_square_phonon_energy_meV2": 40, "phonon_energy_below_which_half_of_lambda_lies_meV": 9.4, "highest_phonon_energy_meV": 22}, "ground_state": {"method": "r²SCAN", "program": "dft", "energy_above_hull_meV_per_atom": 17, "magnetic_order": "none"}, "notes_on_the_results": {"notes": ["With an eighth of the points on the mesh for the Fermi surface, λ comes out within 1%. The full mesh's density of states is within 3% of the converged one. The phonons' own mesh wasn't refined. The phonons were calculated directly at none of the wavevectors that would double the primitive cell, so an instability there could be missed."]}, "run_times": {"this_property": ["r²SCAN single point, 2 runs (12 atoms): 6 s (50 k-points) and 14 s (432 k-points) on 4 vCPUs (AMD EPYC).", "r²SCAN relaxation (12 atoms, 243 k-points, 5 steps): 9 s on 16 vCPUs (Intel Xeon).", "r²SCAN DFPT electron–phonon coupling with its ground state, Boltzmann resistivity and Eliashberg equations (12 atoms, 243 k-points, 9-point q-mesh, 4,608-point fine k- and q-mesh): 21 min on 60 vCPUs (Intel Xeon).", "Together these used 21 vCPU-hours."]}}